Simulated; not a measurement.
{"formula": "Mg3FePt12", "space_group": "P4/mmm", "property": "Bader charges", "method": {"name": "r²SCAN, with Bader's analysis of the density", "program": "our DFT code", "known_error": "In our tests on over 100 crystals, our DFT code's and VASP's mean charges of an element differed by 0.01 e in the median, and by about 0.3 e at most, in perchlorates, where our DFT code's match a calculation with all the electrons."}, "notes": ["Sites are numbered by element in the order of the structure's list, and are given only where an element's atoms differ by 0.05 e or more.", "A Bader charge is not an oxidation state: in a salt it's usually smaller, and in an alloy it also counts how the atoms share the space.", "Our own script averages the atoms' charges, and gives any maximum of the density on a bond between two like atoms of a non-metal or metalloid to those atoms.", "Electrons between the atoms, as in an electride, count as an atom's unless the density has a maximum there.", "The values leave out spin–orbit coupling.", "The remaining notes are on the crystal's structure and ground state.", "r²SCAN puts the magnetic metals Cr, Fe and Co too low in energy beside many of their compounds, so one that has been made can seem unstable, most of all where that element is among its competing phases.", "r²SCAN can give a metal moments that are too large, or that the real one lacks, and can choose the wrong order."], "caution": "The crystal's structure or ground state is in some doubt; see the notes after the results.", "values": {"mean_charges_e": {"Mg": 1.66, "Fe": 1.06, "Pt": -0.5}, "charges_of_unlike_sites_e": {"Pt1": -0.55, "Pt2": -0.32, "Pt3": -0.57, "Pt4": -0.55, "Pt5": -0.45}, "mean_basin_volumes_Å3": {"Mg": 4.9, "Fe": 9.4, "Pt": 18.0}}, "structure": {"cell": {"a": 3.92, "c": 15.654}, "sites": [["Mg", "1a", 0, 0, 0], ["Mg", "2g", 0, 0, 0.251], ["Fe", "1b", 0, 0, 0.5], ["Pt", "1c", 0.5, 0.5, 0], ["Pt", "1d", 0.5, 0.5, 0.5], ["Pt", "2h", 0.5, 0.5, 0.2519], ["Pt", "4i", 0, 0.5, 0.1257], ["Pt", "4i", 0, 0.5, 0.3788]], "relaxed_in": "r²SCAN", "starting_structure": "a calculated one from the Alexandria database"}, "ground_state": {"method": "r²SCAN", "program": "our DFT code", "energy_above_hull_meV_per_atom": 1, "magnetic_order": "antiferromagnetic", "kind_of_order_is_decided_in_this_method": false}, "notes_on_the_results": {"notes": ["The remaining notes are on the crystal's structure and ground state.", "The magnetic order is undecided, since the lowest states are too close to rank with confidence."]}, "run_times": {"this_property": ["Our DFT code, r²SCAN single point with Bader charges (32 atoms, 576 k-points, spin-polarised): 3.1 min on 16 vCPUs (AMD EPYC)."]}}